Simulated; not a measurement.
{"formula": "InN", "space_group": "P6_3mc", "property": "a dopant's or impurity's charge states, levels and formation energy", "of": {"defect": "W on In's site"}, "series": ["Guests on In's site in InN (P6_3mc)", "W on In's site in different crystals"], "results": {"r²SCAN": {"method": {"name": "r²SCAN supercell at one k-point, searched from several starting structures in PBEsol, corrected for its size, and set against HSE06's band edges, with the energies of the states that are stable or nearly so from a larger supercell of 140 atoms at four k-points", "program": "VASP 6.6.1 for the supercells and the alignment of the band edges, and our DFT code for the host's permittivities, gap in HSE06 and competing phases, with our own scripts for the search, the relaxations and the size correction", "known_error": "As it's run here, against 33 measured levels of 4d and 5d metals on a site (21 in Si or Ge), this method was 0.18 eV off on average, or 14% of the gap (35% at worst), and mostly too high, where guessing mid-gap is 26% off. Any that it didn't find in the gap (5) count as at its edge. That passed our mark. For impurities of all sorts it missed our pass mark in Ge, since it lacked over a fifth of the levels and it often mistook the change from one guest to another: 29 levels were 24% of the gap off on average, and mostly too high. The tests of the method as it's run here weren't blind: the calculation, and our rules for which values count, were refined after results on those cases had been seen, though nothing was fitted to them. Formation energies were checked only for 8 interstitial 3d metals in Si, and were 0.43 eV (16%) from measured ones on average, and mostly too low.", "formation_energies": "They are VASP's, all lowered by 0.26 eV, which is our DFT code's difference from it on single points at a charge of +3, each with its own elements. That is because VASP's PAW files here are lighter."}, "values": {"host_band_gap_in_HSE06_eV": 0.68, "stable_charges": [3, 2, 1, 0], "further_charges_may_be_stable": true, "transition_levels": [{"charges": "+3/+2", "rests_on": "a hydrogen-like model with r²SCAN's band mass", "above_valence_band_eV": 0.63, "below_conduction_band_eV": 0.05, "kind": "shallow donor"}, {"charges": "+2/+1", "rests_on": "a hydrogen-like model with r²SCAN's band mass", "above_valence_band_eV": 0.66, "below_conduction_band_eV": 0.02, "kind": "shallow donor"}, {"charges": "+1/0", "rests_on": "a hydrogen-like model with r²SCAN's band mass", "above_valence_band_eV": 0.67, "below_conduction_band_eV": 0.01, "kind": "shallow donor"}], "formation_energy_with_fermi_level_at_valence_band_top_eV": {"+3": -3.5, "+2": -2.87, "+1": -2.21, "0": -1.54}, "formation_energy_with_fermi_level_in_mid_gap_eV": -2.48, "growth_for_these_energies": {"chemical_potentials_from_elements_at_0_K_eV": {"W": -1.09, "In": 0.0}, "in_equilibrium_with": ["elemental In", "solid W₂N₃ from the Materials Project"]}}, "bader_charges": {"method": "Bader's partition of r²SCAN's density in our DFT code, on VASP's structures and spins, in units of e. They are usually much smaller than formal charges.", "by_the_cell's_charge": {"+3": {"guest": 2.49, "atom_that_it_replaces": 1.55, "nearest_neighbours": [{"element": "N", "count": 4, "mean_charge": -1.49, "in_the_perfect_crystal": -1.55}]}}}, "second_code": {"method": "Our DFT code repeated the stable states in r²SCAN as single points on VASP's structures and spins, with its own PAW files and its own energies of the elements. It then searched each for a lower electronic state, with the spin free and the atoms held. The structures, the band edges, any change in a larger supercell and any hydrogen-like estimate are taken from the first calculation, so those aren't checked.", "formation_energy_from_the_elements_in_mid_gap": {"VASP_eV": -3.32, "dft_eV": -3.58, "difference_as_percent": -7.7}, "search_by_charge": {"+3": "It found no state more than 0.05 eV lower."}}}, "HSE06": {"method": {"name": "HSE06 supercell at one k-point, with the atoms relaxed from where r²SCAN left them after a search in PBEsol, and corrected for its size, with r²SCAN's changes of energy in a larger supercell of 140 atoms at four k-points", "program": "Our DFT code, after the semilocal runs in VASP 6.6.1, with our own scripts for the search, the relaxations and the size correction", "known_error": "As it's run here, against 33 measured levels of 4d and 5d metals on a site (21 in Si or Ge), this method was 0.12 eV off on average, or 10% of the gap (32% at worst), and mostly too high, where guessing mid-gap is 26% off. Any that it didn't find in the gap (6) count as at its edge. That passed our mark. For impurities of all sorts it missed our pass mark in Ge, since it lacked over a fifth of the levels and it often mistook the change from one guest to another: 30 levels were 24% of the gap off on average, and mostly too high. The tests of the method as it's run here weren't blind: the calculation, and our rules for which values count, were refined after results on those cases had been seen, though nothing was fitted to them."}, "values": {"host_band_gap_eV": 0.68, "stable_charges": [3, 2, 1, 0], "further_charges_may_be_stable": true, "transition_levels": [{"charges": "+3/+2", "rests_on": "a hydrogen-like model with r²SCAN's band mass", "above_valence_band_eV": 0.63, "below_conduction_band_eV": 0.05, "kind": "shallow donor"}, {"charges": "+2/+1", "rests_on": "a hydrogen-like model with r²SCAN's band mass", "above_valence_band_eV": 0.66, "below_conduction_band_eV": 0.02, "kind": "shallow donor"}, {"charges": "+1/0", "rests_on": "a hydrogen-like model with r²SCAN's band mass", "above_valence_band_eV": 0.68, "below_conduction_band_eV": 0.0, "kind": "shallow donor"}]}}, "DD-RSH-CAM": {"method": {"name": "DD-RSH-CAM supercell at one k-point, with the atoms relaxed from where r²SCAN left them after a search in PBEsol, and corrected for its size, with r²SCAN's changes of energy in a larger supercell of 140 atoms at four k-points", "program": "Our DFT code, after the semilocal runs in VASP 6.6.1, with our own scripts for the search, the relaxations and the size correction", "known_error": "As it's run here, against 31 measured levels of 4d and 5d metals on a site (21 in Si or Ge), this method was 0.17 eV off on average, or 13% of the gap (32% at worst), and mostly too high, where guessing mid-gap is 25% off. Any that it didn't find in the gap (6) count as at its edge. That passed our mark. It gave no value for 2 more. For impurities of all sorts it missed our pass mark in Ge, since it lacked over a fifth of the levels and it often mistook the change from one guest to another: 30 levels were 23% of the gap off on average, and mostly too high. The tests of the method as it's run here weren't blind: the calculation, and our rules for which values count, were refined after results on those cases had been seen, though nothing was fitted to them."}, "values": {"host_band_gap_eV": 0.68, "stable_charges": [3, 2, 1, 0], "further_charges_may_be_stable": true, "transition_levels": [{"charges": "+3/+2", "rests_on": "a hydrogen-like model with r²SCAN's band mass", "above_valence_band_eV": 0.63, "below_conduction_band_eV": 0.05, "kind": "shallow donor"}, {"charges": "+2/+1", "rests_on": "a hydrogen-like model with r²SCAN's band mass", "above_valence_band_eV": 0.66, "below_conduction_band_eV": 0.02, "kind": "shallow donor"}, {"charges": "+1/0", "rests_on": "a hydrogen-like model with r²SCAN's band mass", "above_valence_band_eV": 0.68, "below_conduction_band_eV": 0.0, "kind": "shallow donor"}]}}}, "agreement": "The functionals r²SCAN, HSE06 and DD-RSH-CAM agree that this defect can turn positive (a donor level), and that it is stable at a charge of +3, +2, +1 and 0. A level counts here however deep it is, and needn't dope the crystal. Further charges may be stable in each. Of the levels that can be compared, (+1/0) differs most: r²SCAN, HSE06 and DD-RSH-CAM make it shallow by the same hydrogen-like model, and differ by 1% of the gap. These results aren't independent: the hybrids start from r²SCAN's structures and spins, or from each other's, and try no other charge, and r²SCAN takes HSE06's band edges.", "formation_energy_from_the_elements_in_mid_gap": {"about": "The guest comes from its element at 0 K, and any atom that it replaces returns to its own, so no compound limits their chemical potentials. The Fermi level is in the middle of HSE06's gap, and each method has its own lowest charge there. The elements have r²SCAN's structures and magnetic orders in each method, but for weak moments and moves worth under 0.05 eV, and any change that r²SCAN found in a larger supercell is added in each. Unless it's noted otherwise, the r²SCAN and rev-vdW-DF2 values are VASP's, shifted by our DFT code's difference from it on single points in r²SCAN. The HSE06 value comes from the same code and supercells as its levels, with no dispersion forces. The rev-vdW-DF2 value comes from single points in VASP on r²SCAN's structures and spins, at each charge within 0.5 eV of the lowest in r²SCAN. HSE06's and rev-vdW-DF2's formation energies haven't been checked against measurements. HSE06's value rests on elemental W, and a hybrid is poorly suited to a metal with partly filled d bands. The shift of VASP's values is 0.26 eV downwards.", "r²SCAN": {"program": "VASP, shifted towards our DFT code", "charge": 3, "energy_eV": -3.58}, "HSE06": {"program": "our DFT code", "charge": 3, "energy_eV": -3.39, "by_charge_with_fermi_level_at_valence_band_top_eV": {"+3": -4.41}}, "rev-vdW-DF2": {"program": "VASP, shifted towards our DFT code", "charge": 3, "energy_eV": -3.51}, "agreement": {"on_the_sign": "they agree", "spread_eV": 0.19, "spread_as_percent_of_the_mean_size": 5}}, "explaining_quantities": {"about": "These are for the first supercell, and the charges that came out stable, except those whose energy is only an estimate. Each functional relaxes from the last one's structure, and stops once it's predicted to gain under 8 meV more (16 in r²SCAN, after its first step), so distances may be a few hundredths of an Å off its own minimum, or still the last one's. One k-point can split bonds that should be equal, by as much as 6% for a soft centre in a narrow gap, and so a splitting of that size doesn't show a real distortion. A guest's move off its site may be false too. Orbitals are Kohn–Sham ones at the supercell's one k-point, which misses the band edges, and count from that functional's own valence-band top with no correction for the cell's charge, so they aren't transition levels. The nearest atoms needn't all be bonded.", "host_band_edges_on_r²SCAN's_structure_with_the_mean_potentials_aligned": {"r²SCAN": {"valence_band_top_eV": 0.0, "conduction_band_bottom_eV": 0.08}, "HSE06": {"valence_band_top_eV": -0.49, "conduction_band_bottom_eV": 0.19}}, "host_static_permittivity_in_HSE06_principal_values": [12.0, 12.0, 13.5], "r²SCAN": {"moments_and_shares": "within VASP's atomic spheres", "nearest_atoms_of_the_replaced_atom_Å": {"N": [2.16, 2.16, 2.16, 2.17]}, "by_charge": {"+3": {"nearest_atoms_Å": {"N": [1.89, 1.9, 1.9, 1.91]}, "guest_off_its_site_Å": 0.01, "largest_move_of_a_host_atom_Å": 0.28, "the_cell's_moment_μB": 0, "highest_filled_orbital": {"eV": -0.23, "percent_on_the_guest": 0}, "lowest_empty_orbital": {"eV": 1.15, "percent_on_the_guest": 4}}}}, "HSE06": {"moments_and_shares": "Hirshfeld's and Voronoi's, in our DFT code", "nearest_atoms_of_the_replaced_atom_Å": {"N": [2.16, 2.16, 2.16, 2.17]}, "by_charge": {"+3": {"nearest_atoms_Å": {"N": [1.87, 1.89, 1.89, 1.89]}, "guest_off_its_site_Å": 0.01, "largest_move_of_a_host_atom_Å": 0.3, "the_cell's_moment_μB": 0, "highest_filled_orbital": {"eV": -0.28, "percent_on_the_guest": 0}, "lowest_empty_orbital": {"eV": 1.78, "percent_on_the_guest": 2}}}}, "DD-RSH-CAM": {"moments_and_shares": "Hirshfeld's and Voronoi's, in our DFT code", "nearest_atoms_of_the_replaced_atom_Å": {"N": [2.16, 2.16, 2.16, 2.17]}, "by_charge": {"+3": {"nearest_atoms_Å": {"N": [1.87, 1.88, 1.88, 1.89]}, "guest_off_its_site_Å": 0.01, "largest_move_of_a_host_atom_Å": 0.31, "the_cell's_moment_μB": 0, "highest_filled_orbital": {"eV": -0.3, "percent_on_the_guest": 0}, "lowest_empty_orbital": {"eV": 1.94, "percent_on_the_guest": 2}}}}}, "structure": {"host": {"relaxed_in": "r²SCAN", "relaxed_by": "our DFT code", "cell": {"a": 3.547, "c": 5.722}, "sites": [["In", "2b", "1/3", "2/3", 0], ["N", "2b", "1/3", "2/3", 0.3794]], "starting_structure": "a measured one from the Crystallography Open Database"}, "defect_in_r²SCAN": {"supercell_vectors_Å": [[10.642, 0.0, 0.0], [5.321, 9.217, 0.0], [0.0, 0.0, 11.444]], "the_16_nearest_atoms_from_the_guest_by_charge_Å": {"+3": [["N", 0.0, 0.0, 1.89], ["N", 1.57, -0.89, -0.61], ["N", 0.01, 1.8, -0.61], ["N", -1.57, -0.9, -0.61], ["In", 1.83, -1.06, 2.86], ["In", 0.0, 2.11, 2.86], ["In", 0.0, 2.03, -2.92], ["N", 0.0, -0.01, -3.56], ["In", 1.76, -1.02, -2.92], ["In", -1.84, -1.06, 2.86], ["In", -1.77, -1.03, -2.92], ["In", -3.58, 0.04, 0.01], ["In", -1.76, -3.12, 0.01], ["In", 3.59, 0.04, 0.01], ["In", 1.83, 3.09, 0.01], ["In", 1.76, -3.13, 0.01]]}}}, "notes": {"on all the methods": ["Charges from +3 to +1 were calculated, in a supercell of 72 atoms whose images lie 10.6 Å apart. There, at one mean-value k-point, away from Γ, VASP relaxed 14 defect structures with PBEsol, and then, with r²SCAN, the best at each charge that the defect held. A relaxation stops, often at its first step in the second functional, once it is predicted to gain under 4 meV more in the first or 8 meV in the second (16 after its first step), and that gain is counted. One that runs out of steps may have up to 50 meV left. The size correction (after Kumagai and Oba) uses a static permittivity of 12.0 to 13.5 by axis, from our DFT code's perturbation theory with HSE06. That permittivity may not be converged. Of the structures in PBEsol, 4 began from random distortions, at a charge of +3. Where PBEsol left other forms near the best there, the lowest few were relaxed in r²SCAN too. That stage found no clearly lower state that is counted.", "With so narrow a gap in r²SCAN the bands are far from parabolic, so the band mass is rough, and so is a shallow level's depth.", "Only the nearest neighbours are listed, so longer bonds may be left out.", "Every value leaves out spin–orbit coupling. It is strong in the 5d shell of W, so any level or spin that involves that shell is less sure.", "The host was relaxed with its symmetry kept. On a coarser k-mesh that both codes took, VASP's gap with the supercell's PAW files differs from our DFT code's in HSE06 by −0.010 eV (−1.4%), and in DD-RSH-CAM by +0.002 eV (+0.3%).", "DD-RSH-CAM's share of exact exchange comes from the electronic permittivity in HSE06, since r²SCAN nearly closes the gap, and wasn't made self-consistent. Fitted to the screening in the random-phase approximation on r²SCAN's bands, its inverse range is 1.35 Å⁻¹.", "The search can still miss a lower structure. In 91 settled defects of a random sample, twelve further random starting structures at each charge that they held lowered the least energy at some Fermi level by over 0.1 eV in 11, in r²SCAN's first supercell. The median of those falls was 0.4 eV (17% of the gap), and the largest 1.9 eV. Counting unstable charges too, 27 of 424 states fell by over 0.1 eV. This record's values include no such further random structures.", "To scale any error here, 0.1 eV is 15% of this crystal's gap in HSE06. The tests and other runs of ours that the methods' notes cite mostly used earlier builds of the programs."], "on r²SCAN": ["Its formation energy is below zero at every Fermi level, so either the crystal takes up this defect in bulk, or a competing phase that would limit it isn't listed.", "Aligned by the mean electrostatic potential, HSE06's valence-band top lies 0.49 eV below r²SCAN's, and its conduction-band bottom 0.11 eV above r²SCAN's, whose gap is 0.08 eV with the supercell's settings. Unless it is said below, a deep level stays put while those edges move, so its depth changes by that edge's shift.", "With r²SCAN, VASP also relaxed the states that are stable or nearly so in a larger supercell, of 140 atoms whose images lie 13.6 Å apart, and corrected them likewise. That changed their energies by −0.11 eV at +3. In that cell they and the perfect crystal were last relaxed with four k-points in place of one, which by itself changed their energies by up to 0.02 eV. The results include those changes, while the structures are the first cell's. Any other charge takes the change of the nearest one that was repeated. Counting from the valence-band top, the first cell alone gave (+3/+2) shallow, about 0.048 eV from the conduction-band bottom by a hydrogen-like model; (+2/+1) shallow, about 0.021 eV from the conduction-band bottom by a hydrogen-like model; (+1/0) shallow, under 0.01 eV from the conduction-band bottom by a hydrogen-like model. A still larger cell might move the formation energy by up to as much again, either way.", "The level (+3/+2) is shallow: no deeper state of its electron was found by a search that began in PBEsol, and a hydrogen-like model with a calculated band mass of 0.062 free-electron masses binds it by roughly 0.048 eV. The level (+2/+1) is shallow: no deeper state of its electron was found by a search that began in PBEsol, and a hydrogen-like model with a calculated band mass of 0.062 free-electron masses binds it by roughly 0.021 eV. The level (+1/0) is shallow: no supercell had that charge, and a hydrogen-like model with a calculated band mass of 0.062 free-electron masses binds it by under 0.01 eV.", "At a charge of +3, it has 4 N at 1.90 Å, where In had 4 N at 2.16 Å.", "By these energies the crystal can't form from N₂ at 1000 K and 1 bar (−1.03 eV for N), so the growth that needs the least of that gas is taken, whether or not it is the best.", "Where W has a partly filled d or f shell, its levels are less sure, since r²SCAN misplaces such a shell. No run was made at a charge of 0, so a deeper state there isn't ruled out. No run was made at a negative charge, since the search stops where PBEsol shows no level of the defect's own for more electrons, so such a state isn't ruled out.", "The chemical potentials rest on energies at 0 K in r²SCAN, by our DFT code, of the elements, the host and any competing phases, each relaxed within its symmetry and searched for lower magnetic states in small cells. Those phases were picked from lists of known and predicted crystals by earlier calculations and learned potentials' estimates, so one may have been missed. Unmeasured cells that seem to be only the host with a little of the guest weren't counted."], "on HSE06": ["Our DFT code then relaxed the perfect cell and two of the defect's structures in HSE06, on the same lattice. The perfect cell's atoms hardly moved. The valence-band top and the gap of 0.68 eV are HSE06's by our DFT code for the crystal's own cell, whose atoms were relaxed likewise, but on a k-mesh and with its symmetry kept. That hardly changed the gap.", "At each structure's end our DFT code searched for a lower electronic state, with the net spin free. The atoms were held in that search, so it can miss a state that is lower only once they have moved. For the states that count it found none more than 0.03 eV lower.", "With r²SCAN, VASP also relaxed the states that are stable or nearly so in a larger supercell, of 140 atoms whose images lie 13.6 Å apart, and corrected them likewise. That changed their energies by −0.11 eV at +3. In that cell they and the perfect crystal were last relaxed with four k-points in place of one, which by itself changed their energies by up to 0.02 eV. HSE06 wasn't run in that cell, and its energies at those charges are given the same changes. Any other charge takes the change of the nearest one that was repeated.", "As the Fermi level rises through the gap, the defect's charge goes from +3 to +2, then +1, then 0. (+3/+2) is shallow: no deeper state of its electron was found, and a hydrogen-like model with a calculated band mass of 0.062 free-electron masses binds it by roughly 0.048 eV. (+2/+1) is shallow: no deeper state of its electron was found, and a hydrogen-like model with a calculated band mass of 0.062 free-electron masses binds it by roughly 0.021 eV. (+1/0) is shallow: no supercell had that charge, and a hydrogen-like model with a calculated band mass of 0.062 free-electron masses binds it by under 0.01 eV. No negative state was found to be stable in the gap.", "Counting from the valence-band top, the study from r²SCAN's energies, in the same gap, has (+3/+2) shallow, about 0.048 eV from the conduction-band bottom by a hydrogen-like model; (+2/+1) shallow, about 0.021 eV from the conduction-band bottom by a hydrogen-like model; (+1/0) shallow, under 0.01 eV from the conduction-band bottom by a hydrogen-like model.", "At a charge of +3, it has 4 N at 1.88 Å, where In had 4 N at 2.16 Å.", "In HSE06 some of the charge is in a band at a charge of +2, so that state is left out.", "The defect's own relaxation in HSE06 gained 0.01 eV at +3.", "Where W has a partly filled d or f shell, its levels are less sure, since its starting structures and spins come from semilocal functionals, and a hybrid too can misplace such a shell. No run was made at a charge of 0, so a deeper state there isn't ruled out. No run was made at a negative charge, since the search stops where PBEsol shows no level of the defect's own for more electrons, so such a state isn't ruled out.", "These further numbers aren't settled. A state at a charge of +2 isn't counted, since some of the charge is in a band. If it is counted, then by HSE06's own states, at +3 and +2, (+3/+2) lies 0.48 eV inside the conduction band. The energy of so spread an electron depends on the cell. At its one k-point, the perfect crystal's lowest empty level lies 1.30 eV above the conduction-band bottom, and the electron gains up to 0.12 eV by exchange with itself.", "A shallow level's depth isn't the hybrid's own, since the model takes the mass and permittivity that the study in r²SCAN used."], "on DD-RSH-CAM": ["Our DFT code then relaxed the perfect cell and two of the defect's structures in DD-RSH-CAM, on the same lattice. The perfect cell's atoms hardly moved. The valence-band top and the gap of 0.68 eV are DD-RSH-CAM's by our DFT code for the crystal's own cell, whose atoms were relaxed likewise, but on a k-mesh and with its symmetry kept. That hardly changed the gap. DD-RSH-CAM's share of exact exchange falls from 100% at short range to 14% at long range, which is the inverse of the crystal's electronic permittivity, and is half way between at 0.4 Å.", "At each structure's end our DFT code searched for a lower electronic state, with the net spin free. The atoms were held in that search, so it can miss a state that is lower only once they have moved. For the states that count it found none more than 0.03 eV lower.", "With r²SCAN, VASP also relaxed the states that are stable or nearly so in a larger supercell, of 140 atoms whose images lie 13.6 Å apart, and corrected them likewise. That changed their energies by −0.11 eV at +3. In that cell they and the perfect crystal were last relaxed with four k-points in place of one, which by itself changed their energies by up to 0.02 eV. DD-RSH-CAM wasn't run in that cell, and its energies at those charges are given the same changes. Any other charge takes the change of the nearest one that was repeated.", "As the Fermi level rises through the gap, the defect's charge goes from +3 to +2, then +1, then 0. (+3/+2) is shallow: no deeper state of its electron was found, and a hydrogen-like model with a calculated band mass of 0.062 free-electron masses binds it by roughly 0.048 eV. (+2/+1) is shallow: no deeper state of its electron was found, and a hydrogen-like model with a calculated band mass of 0.062 free-electron masses binds it by roughly 0.021 eV. (+1/0) is shallow: no supercell had that charge, and a hydrogen-like model with a calculated band mass of 0.062 free-electron masses binds it by under 0.01 eV. No negative state was found to be stable in the gap.", "Counting from the valence-band top, the study from r²SCAN's energies, in HSE06's gap of 0.7 eV, has (+3/+2) shallow, about 0.048 eV from the conduction-band bottom by a hydrogen-like model; (+2/+1) shallow, about 0.021 eV from the conduction-band bottom by a hydrogen-like model; (+1/0) shallow, under 0.01 eV from the conduction-band bottom by a hydrogen-like model.", "At a charge of +3, it has 4 N at 1.88 Å, where In had 4 N at 2.16 Å.", "In DD-RSH-CAM some of the charge is in a band at a charge of +2, so that state is left out.", "The defect's own relaxation in DD-RSH-CAM gained 0.02 eV at +3.", "Where W has a partly filled d or f shell, its levels are less sure, since its starting structures and spins come from semilocal functionals, and a hybrid too can misplace such a shell. No run was made at a charge of 0, so a deeper state there isn't ruled out. No run was made at a negative charge, since the search stops where PBEsol shows no level of the defect's own for more electrons, so such a state isn't ruled out.", "These further numbers aren't settled. A state at a charge of +2 isn't counted, since some of the charge is in a band. If it is counted, then by DD-RSH-CAM's own states, at +3 and +2, (+3/+2) lies 0.51 eV inside the conduction band. The energy of so spread an electron depends on the cell. At its one k-point, the perfect crystal's lowest empty level lies 1.47 eV above the conduction-band bottom, and the electron gains up to 0.24 eV by exchange with itself.", "A shallow level's depth isn't the hybrid's own, since the model takes the mass and permittivity that the study in r²SCAN used."]}, "run_times": ["HSE06 single point, with a search for lower states, in our DFT code (72 atoms): 283 s on 8 vCPUs (AMD EPYC).", "HSE06 relaxation, with a search for lower states, in our DFT code, 3 runs (72 atoms): 118 to 945 s each on 8 vCPUs (AMD EPYC, Intel Xeon).", "HSE06 band edges of the host in our DFT code (4 atoms): 7 s on 16 vCPUs (AMD EPYC).", "HSE06 relaxation of the host's own cell in our DFT code (4 atoms): 11 s on 8 vCPUs (AMD EPYC).", "DD-RSH-CAM single point, with a search for lower states, in our DFT code (72 atoms): 389 s on 8 vCPUs (AMD EPYC).", "DD-RSH-CAM relaxation, with a search for lower states, in our DFT code, 3 runs (72 atoms): 257 to 1,637 s each on 8 vCPUs (AMD EPYC, Intel Xeon).", "DD-RSH-CAM band edges of the host in our DFT code, 2 runs (4 atoms): 10 to 19 s each on 16 vCPUs (AMD EPYC, Intel Xeon).", "DD-RSH-CAM relaxation of the host's own cell in our DFT code (4 atoms): 12 s on 8 vCPUs (AMD EPYC).", "HSE06 single point of a reference in our DFT code, 2 runs (1 atoms): 24 s each on 8 vCPUs (AMD EPYC).", "r²SCAN single point, with a search for lower states, in our DFT code, 2 runs (72 atoms): 39 to 46 s each on 8 vCPUs (AMD EPYC).", "r²SCAN single point of a reference in our DFT code, 2 runs (1 atoms): 5 to 6 s each on 8 vCPUs (AMD EPYC)."]}